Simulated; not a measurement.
{"formula": "CePt2In2", "space_group": "P2_1/m", "property": "Bader charges", "method": {"name": "r²SCAN, with Bader's analysis of the density", "program": "our DFT code", "known_error": "In our tests on over 100 crystals, our DFT code's and VASP's mean charges of an element differed by 0.01 e in the median, and by about 0.3 e at most, in perchlorates, where our DFT code's match a calculation with all the electrons."}, "notes": ["Sites are numbered by element in the order of the structure's list, and are given only where an element's atoms differ by 0.05 e or more.", "A Bader charge is not an oxidation state: in a salt it's usually smaller, and in an alloy it also counts how the atoms share the space.", "Our own script averages the atoms' charges, and gives any maximum of the density on a bond between two like atoms of a non-metal or metalloid to those atoms.", "Electrons between the atoms, as in an electride, count as an atom's unless the density has a maximum there.", "The values leave out spin–orbit coupling.", "The remaining notes are on the crystal's structure and ground state.", "r²SCAN leaves the 4f electron of trivalent Ce at the Fermi level, which can make an insulator a metal. A partly filled 4f shell has several states in r²SCAN, and a calculation can end in one that is up to 0.1 eV per atom above the lowest.", "r²SCAN can give a metal moments that are too large, or that the real one lacks, and can choose the wrong order."], "caution": "The crystal's structure or ground state is in some doubt; see the notes after the results.", "structure": {"cell": {"a": 10.266, "b": 4.48, "c": 10.315, "beta": 117.06}, "sites": [["Ce", "2e", 0.0454, 0.25, 0.2912], ["Ce", "2e", 0.4017, 0.25, 0.2101], ["Pt", "2e", 0.0703, 0.25, 0.6019], ["Pt", "2e", 0.1607, 0.25, 0.9228], ["Pt", "2e", 0.3767, 0.25, 0.7963], ["Pt", "2e", 0.7071, 0.25, 0.6335], ["In", "2e", 0.4062, 0.25, 0.5394], ["In", "2e", 0.6454, 0.25, 0.0539], ["In", "2e", 0.772, 0.25, 0.3977], ["In", "2e", 0.8828, 0.25, 0.9255]], "relaxed_in": "r²SCAN", "starting_structure": "a calculated one from the Materials Project"}, "values": {"mean_charges_e": {"Ce": 1.56, "Pt": -1.22, "In": 0.44}, "charges_of_unlike_sites_e": {"Ce1": 1.59, "Ce2": 1.53, "Pt1": -0.95, "Pt2": -1.22, "Pt3": -1.2, "Pt4": -1.52, "In1": 0.36, "In2": 0.5, "In3": 0.59, "In4": 0.32}, "mean_basin_volumes_Å3": {"Ce": 20.1, "Pt": 24.0, "In": 18.8}}, "ground_state": {"method": "r²SCAN", "program": "our DFT code", "energy_above_hull_meV_per_atom": 0, "magnetic_order": "antiferromagnetic", "kind_of_order_is_decided_in_this_method": false}, "notes_on_the_results": {"notes": ["The remaining notes are on the crystal's structure and ground state.", "The magnetic order is undecided, since the lowest states are too close to rank with confidence."]}, "run_times": {"this_property": ["Our DFT code, r²SCAN single point with Bader charges, with its SCF unconverged (40 atoms, 120 k-points, spin-polarised): 48 min on 16 vCPUs (AMD EPYC).", "Our DFT code, r²SCAN single point with Bader charges (40 atoms, 120 k-points, spin-polarised): 1.9 h on 32 vCPUs (Intel Xeon).", "Together these used 72 vCPU-hours."]}}